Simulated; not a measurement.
{"molecule": "NEtMe", "what": "The cross section and rate for the ionisation of ethylmethylaminyl radical by electrons, with its polarisability, in the gas", "formula": "C3H8N", "smiles": "CC[N]C", "about": "Each species is calculated as one molecule in vacuum, in its lowest form found. Molecules are chosen to fill series, and some have never been made.", "method": {"structure": "The lowest form found of the neutral, a doublet, from starts that the learned potential OrbMol-v2 proposed. It was relaxed in ωB97X-D3(BJ), in PySCF.", "cross_section": "The binary-encounter-Bethe (BEB) model of Kim and Rudd (Phys. Rev. A 50, 3954), a formula with no fitted constant, on the binding and kinetic energies of Hartree–Fock orbitals from PySCF 2.15.1. Those are in def2-TZVP. The level with the largest share (85%) of the orbital that ωB97X-D3(BJ)'s ion lacks is moved to ωB97M-V's vertical ionisation energy, as is any that lies above that, and the others keep Hartree–Fock's energies, which are often too deep. The rates depend strongly on those levels, so they're rougher than the peak. It's the total over all the ions that a collision gives, but leaves out excitation followed by autoionisation. Orbitals of like energies are listed together.", "on_G₀W₀'s_levels": "The same sum, on ωB97X-D3(BJ)'s orbitals in that basis, with their binding energies from PySCF's G₀W₀ (density-fitted, by analytic continuation), and with no level moved. Each estimates a band of the photoelectron spectrum, without spin–orbit coupling, though beyond about 20 eV a real band often breaks up into satellites. Levels that DFT puts deeper than 40 eV only keep DFT's energies, and are marked so. A level's make-up is Löwdin's, in the free atoms' orbitals. Each spin has levels of its own, which only roughly stand for the ion's multiplets.", "dipole_and_polarisability": "ωB97M-V without its VV10 term, in PySCF, with all electrons in x2c-TZVPPall and diffuse functions. The polarisability is the electronic part alone, from the dipole in small static fields."}, "checks_against_measurements": ["On 13 measured peak cross sections of main-group molecules (etchants, CO2 and halides of Si, Ga, Ge and Sn), BEB on Hartree–Fock's levels is off by a mean of 1.54 Å² (20.6%), and it misses the limits that were set beforehand (20% in values, 50% in their differences, and 85% of those with the right sign). Its mean signed error is -9.8%, and its largest is 3.71 Å². Its differences between related molecules are 38% off, and 10 of the 11 that are clearly not zero have the right sign. On those 13, BEB on G₀W₀'s levels is off by 22.7%, and misses the limits too. On 7 more (alcohols, oxides of nitrogen and C2H2), which are too few to judge, the two are off by 12.5% and 20.6%, or 16.1% and 19.5% with a rough value for SiMe4.", "The rates, and the cross sections away from the peak, aren't checked.", "On 240 measured photoelectron bands up to 20 eV, of 50 small closed-shell molecules with no metal (matched in order), G₀W₀ is off by a mean of 0.24 eV (1.6%) and at most 1.0 eV, which passes the limit of 3% that was set beforehand. On 58 measured first bands of closed shells, many with heavy atoms, G₀W₀ is off by a mean of 0.15 eV (1.3%) and at most 0.5 eV, which passes the limit of 3% that was set beforehand. Radicals' aren't checked.", "On 16 measured polarisabilities (of hydrides, halides, three metallocenes and OsO4), ωB97M-V is off by a mean of 0.31 Å³ (3.6%), which passes the limit of 6% that was set beforehand, as do its trends. It had no case like this one, so this counts as unchecked."], "doubts": ["Some of these results are doubtful; see the notes after them."], "vertical_ionisation_energy_eV": {"ωB97M-V": 9.26, "PBE0-D3(BJ)": 9.25, "r²SCAN-D4": 9.18, "B2GP-PLYP-D3(BJ)": 9.42, "CCSD(T)": 9.49}, "Hartree–Fock_orbitals_[binding_eV,kinetic_eV,electrons]": [[10.7, 44.3, 1], [11.3, 43.2, 1, "moved to the ionisation energy"], [11.6, 44.3, 1], [13.3, 28.9, 1], [13.5, 37.7, 2], [13.6, 29.6, 1], [14.2, 30.2, 2], [15.3, 26.3, 1], [15.8, 26.8, 1], [16.4, 29.4, 2], [16.7, 32.7, 1], [16.8, 24.0, 1], [17.0, 33.9, 1], [18.2, 28.7, 1], [21.1, 38.3, 1], [21.9, 36.8, 1], [24.1, 38.4, 2], [27.4, 37.2, 2], [31.4, 44.0, 1], [33.4, 49.4, 1], [305.7, 435.9, 6], [423.3, 602.0, 2]], "BEB_cross_section_Å²": {"10 eV": 0.0477, "12 eV": 0.258, "15 eV": 0.926, "20 eV": 2.96, "30 eV": 6.29, "50 eV": 9.25, "70 eV": 9.98, "100 eV": 9.82, "200 eV": 7.89, "500 eV": 4.66, "1000 eV": 2.83}, "its_peak": {"eV": 78, "Å²": 10.0}, "BEB_rate_coefficient_for_Maxwellian_electrons_m³_per_s": {"kT = 2 eV": {"value": 1.7e-16, "with_the_methods'_highest_and_lowest_ionisation_energies": [1.5e-16, 1.7e-16]}, "kT = 3 eV": {"value": 1.5e-15, "with_the_methods'_highest_and_lowest_ionisation_energies": [1.4e-15, 1.5e-15]}, "kT = 5 eV": {"value": 1.1e-14, "with_the_methods'_highest_and_lowest_ionisation_energies": [1e-14, 1.1e-14]}, "kT = 10 eV": {"value": 6.2e-14, "with_the_methods'_highest_and_lowest_ionisation_energies": [6.1e-14, 6.2e-14]}}, "on_G₀W₀'s_levels": {"G₀W₀_levels_[binding_eV,kinetic_eV,electrons,make-up]": [[9.8, 45.9, 2, "68% N 2p"], [10.5, 46.4, 1, "62% N 2p"], [12.8, 38.5, 2, "66% C 2p"], [12.9, 29.8, 2, "52% C 2p, 44% H 1s"], [13.6, 30.8, 2, "55% C 2p, 37% H 1s"], [14.6, 26.9, 1, "60% C 2p, 34% H 1s"], [14.9, 27.2, 1, "60% C 2p, 33% H 1s"], [15.4, 29.4, 2, "60% C 2p, 24% H 1s"], [15.8, 34.1, 2, "53% C 2p, 24% N 2p"], [16.0, 24.5, 1, "62% C 2p, 28% H 1s"], [16.6, 26.7, 1, "54% C 2p, 23% H 1s"], [19.2, 38.6, 1, "33% C 2p, 29% H 1s"], [19.7, 37.9, 1, "31% H 1s, 30% C 2p"], [21.7, 39.5, 2, "39% C 2s, 33% H 1s"], [24.2, 38.2, 2, "53% C 2s, 26% H 1s"], [27.5, 45.7, 1, "36% N 2s, 34% C 2s"], [28.4, 48.6, 1, "43% N 2s, 28% C 2s"], [279.8, 435.5, 6, "99% C 1s", "DFT's"], [392.2, 601.4, 2, "100% N 1s", "DFT's"]], "BEB_cross_section_Å²": {"10 eV": 0.0232, "12 eV": 0.323, "15 eV": 1.19, "20 eV": 3.59, "30 eV": 7.27, "50 eV": 10.4, "70 eV": 11.1, "100 eV": 10.8, "200 eV": 8.6, "500 eV": 5.04, "1000 eV": 3.06}, "its_peak": {"eV": 76, "Å²": 11.1}, "BEB_rate_coefficient_for_Maxwellian_electrons_m³_per_s": {"kT = 2 eV": 2e-16, "kT = 3 eV": 1.8e-15, "kT = 5 eV": 1.3e-14, "kT = 10 eV": 7.2e-14}, "agreement": "Its first level, at 9.75 eV, is 5% above ωB97M-V's vertical ionisation energy. Its peak is 11% above that on Hartree–Fock's levels, and its rate at kT = 3 eV is 23% above theirs."}, "in_ωB97M-V": {"dipole_moment_D": 1.68, "mean_polarisability_Å³": 7.4}, "atoms_in_ωB97X-D3(BJ)_Å": "C 0.000 0.000 0.000; C 1.296 0.770 0.202; N 2.169 0.657 -0.936; C 3.398 1.375 -0.741; H 0.209 -1.060 -0.160; H -0.652 0.098 0.872; H -0.532 0.375 -0.877; H 1.823 0.411 1.102; H 1.086 1.836 0.392; H 3.941 0.992 0.137; H 3.207 2.442 -0.551; H 4.039 1.282 -1.619", "notes_on_the_results": {"doubts": ["In the reference determinant of CCSD(T), NEtMe⁺ at the neutral's structure is a mixture of spins (⟨S²⟩ is 0.58, against 0.00 for a pure singlet), which makes CCSD(T) and B2GP-PLYP-D3(BJ) less sure."]}, "run_times": ["ωB97X-D3(BJ) relaxations of a neutral species, with its vibrations, and its single points in four functionals and with spin–orbit coupling, and its ions at that structure, its Hartree–Fock orbitals and its dipole in small fields, in PySCF (12 atoms): 809 s on 4 vCPUs (AMD EPYC).", "ωB97X-D3(BJ) single points of a neutral and its cation, with the neutral's Hartree–Fock orbitals and G0W0 levels, in PySCF (12 atoms): 60 s on 4 vCPUs (AMD EPYC)."]}